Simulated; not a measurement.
{"property": "how strain changes a hop's barrier", "host": "hcp Ti", "formula": "Ti", "defect": "Mg on a site of Ti paired with a vacancy of Ti", "symbol": "Mg_Ti–v_Ti", "method": "Plane-wave PAW DFT, in a supercell of 96 sites with 4×4×3 k-points, Methfessel–Paxton smearing of 0.2 eV and the defect's own symmetry, at 0 K and without vibrations, dispersion or spin–orbit coupling. The starts are the lowest form and the highest saddle of the lowest path for long-range travel that a search with elastic bands had found in r²SCAN, without strain and with an older build. That path keeps the vacancy within 4.2 Å of the guest. PBEsol relaxed the atoms to 0.005 eV/Å without strain, and to 0.01 at each strain of the series. The saddle, to twice those forces, came from a minimum-mode search on 2×2×2 k-points that tested its curvature and order once but not its ends, and was mostly followed by relaxations across that mode and our own Newton steps along it. r²SCAN and RPBE each moved the atoms again, without strain. Each method has its own lattice and elastic constants, and its cutoff's middle is 390 eV in PBEsol, 450 eV in r²SCAN and 390 eV in RPBE. Each relaxed cell was searched for lower electronic states of that symmetry. A strained one starts from the unstrained structure and magnetic order, so another form may come lower under strain. Dipoles come from the stress less the perfect supercell's, averaged over the defect's own symmetry.", "known_error": "This kind missed its check against measurements. The main methods missed five measured migration volumes, all small and four of them in metals, by 93% of their mean size on average, and one in its sign. PBEsol came within 15% on average of ten activation volumes of diffusion in Cu, Ag, Au and Al, but those are mostly the vacancy's formation. Five interstitials' anisotropies at rest in bcc metals came within 4% on average, though four were measured only as one range. No compound or saddle's anisotropy was checked. The k-mesh suits the barrier and the migration volume, in which its error mostly cancels, but is coarse for each state's own relaxation volume and dipole. ", "definitions": "Strain and stress are positive in tension. The conventional cell's a lies along x and its b in the plane of x and y, and tensors are listed as xx, yy, zz, yz, xz and xy. The elastic dipole is minus the formation energy's slope in the strain, with the atoms' chemical potentials fixed. The relaxation volume is that energy's slope in the pressure, where 1 Å³ is 6.24 meV/GPa. It's the crystal's change of volume at a fixed number of sites. An atom's listed neighbours are only its nearest, and may leave out bonds that are over about a tenth longer. So these volumes and the series leave out the new site that a vacancy's atom may take elsewhere, which its formation volume and enthalpy would include. The barrier is the saddle's energy over the lowest form's, which needn't lie beside it, and leaves out the defect's formation. The migration dipole is the saddle's less the mean over the lowest form's orientations, and a positive migration volume means that pressure raises the barrier. Under biaxial strain the crystal is a film on the named plane with a free face, and under uniaxial stress a bar along the named direction with free sides, both by linear elasticity. Slopes are for the printed orientation under each equivalent plane or direction. The series takes at each sign the one that lowers the energy most, as if the defect could turn, and does so for the form and the saddle separately, so it gives the easiest copy of this hop, which needn't be enough for long-range travel. The barrier's slopes hold only while a strain splits the lowest form's orientations by less than kT.", "notes": ["In this host the slopes under biaxial strain or uniaxial stress may depend on the k-mesh. In three of eight repeats on a finer k-mesh in non-cubic metals, a single defect's slope under biaxial strain or uniaxial stress moved by 12 to 17%, while its volume held.", "Another saddle on the path lay within 0.15 eV of this one, and could become the highest under strain.", "Another form lay within 0.15 eV of the lowest, and could fall below it under strain.", "Another path's top lay within 0.15 eV of this saddle, and could come lower under strain.", "Without strain, one such path runs only within one plane, or any equivalent one, and the search found none as low that spreads further.", "At a uniaxial strain of +1% in PBEsol, the saddle may have changed its form, as an atom moved 0.50 Å."], "host_crystal": {"space_group": "P6_3/mmc", "a_b_c_Å": {"PBEsol": [2.901, 2.901, 4.589], "r²SCAN": [2.935, 2.935, 4.637], "RPBE": [2.967, 2.967, 4.695]}, "volume_per_atom_Å3": {"PBEsol": 16.72, "r²SCAN": 17.3, "RPBE": 17.89}, "bulk_modulus_GPa": {"PBEsol": 120, "r²SCAN": 118, "RPBE": 106}, "elastic_constants_in_PBEsol_GPa": {"C11": 178, "C12": 95, "C13": 82, "C33": 201, "C44": 41, "C66": 41}}, "lowest_form": {"structure_in_PBEsol": {"point_group_within_0.04_Å": "m", "in_words": "One Mg has 11 Ti at 2.85 to 2.96 Å, and lies 0.15 Å from a site of Ti, which in the perfect crystal has 12 neighbours at a mean 2.87 Å. A site of Ti, which in the perfect crystal has 12 neighbours at a mean 2.87 Å, is empty, with 1 Mg at 2.69 Å and 11 Ti at 2.79 to 2.96 Å from its middle.", "nearest_atoms_Å": ["Mg -0.70 0.40 -1.08", "Ti 0.69 -2.06 3.33", "Ti 2.12 0.43 3.33", "Ti -0.77 0.44 3.31", "Ti -0.72 2.20 1.14", "Ti 0.69 -2.12 -1.21", "Ti 2.18 0.46 -1.21", "Ti -2.26 -0.47 1.14", "Ti 2.17 -2.88 1.08", "Ti 3.58 -0.44 1.08", "Ti 0.75 -0.43 -3.46", "Ti 2.10 2.15 1.10", "Ti -0.81 -2.90 1.10", "Ti 0.74 2.97 -1.24", "Ti -2.21 -2.13 -1.24", "Ti -2.22 2.94 -1.20", "Ti -0.74 2.12 -3.49", "Ti -3.66 0.45 -1.20", "Ti -2.21 -0.41 -3.49"]}, "change_in_the_cell's_moment_μB": {"PBEsol": 0.0, "r²SCAN": 0.7, "RPBE": 0.0}, "guest's_moment_μB": {"PBEsol": 0.0, "r²SCAN": 0.0, "RPBE": 0.0}, "elastic_dipole_eV": {"PBEsol": [-2.5, -2.0, -2.9, 0.6, -1.1, 0.4], "r²SCAN": [-1.9, -1.4, -2.4, 0.5, -0.9, 0.5], "RPBE": [-1.9, -1.4, -2.5, 0.5, -0.9, 0.4]}, "relaxation_volume_Å3": {"PBEsol": -3.3, "r²SCAN": -2.6, "RPBE": -2.9}}, "saddle": {"structure_in_PBEsol": {"point_group_within_0.04_Å": "1", "in_words": "One Mg has 11 Ti at 2.78 to 2.98 Å, and lies on a site of Ti, which in the perfect crystal has 12 neighbours at a mean 2.87 Å. One Ti lies between the sites, with 2 Ti at 2.46 to 2.60 Å, 1 Mg at 2.78 Å and 1 Ti at 2.80 Å. A site of Ti, which in the perfect crystal has 12 neighbours at a mean 2.87 Å, is empty, with 10 Ti at 2.64 to 3.13 Å and 1 Mg at 2.88 Å from its middle. A site of Ti, which in the perfect crystal has 12 neighbours at a mean 2.87 Å, is empty, with 9 Ti at 2.67 to 2.99 Å, 1 Mg at 2.86 Å and 1 Ti at 3.15 Å from its middle.", "nearest_atoms_Å": ["Mg -0.06 0.79 -1.76", "Ti 0.14 -0.48 0.70", "Ti -0.02 -2.93 0.53", "Ti -0.06 0.79 2.96", "Ti 2.73 0.62 2.69", "Ti -2.84 0.62 2.69", "Ti 2.82 0.68 -1.72", "Ti -2.92 -2.55 0.55", "Ti 1.37 -1.82 -1.72", "Ti 2.83 -2.56 0.55", "Ti 1.37 -1.83 2.83", "Ti -2.92 0.68 -1.73", "Ti -1.44 -1.82 -1.71", "Ti -1.42 -1.81 2.79", "Ti -0.04 2.44 -4.06", "Ti 4.27 -0.18 0.52", "Ti 2.77 2.37 0.54", "Ti -2.86 2.37 0.54", "Ti -1.53 -0.18 -4.04", "Ti 1.44 -0.18 -4.04"]}, "change_in_the_cell's_moment_μB": {"PBEsol": 0.0, "r²SCAN": 1.1, "RPBE": 0.0}, "guest's_moment_μB": {"PBEsol": 0.0, "r²SCAN": 0.0, "RPBE": 0.0}, "elastic_dipole_eV": {"PBEsol": [-8.9, 1.1, -3.7, -0.5, 0.1, -0.6], "r²SCAN": [-8.5, 3.0, -2.0, -0.1, 0.0, 0.2], "RPBE": [-7.9, 2.2, -3.0, -0.4, 0.0, 0.0]}, "relaxation_volume_Å3": {"PBEsol": -5.2, "r²SCAN": -3.4, "RPBE": -4.4}}, "hop": {"largest_moves_between_its_ends": "Ti by (3.0, 0.0, 0.0) Å", "barrier_eV": {"PBEsol": 0.56, "r²SCAN": 0.58, "RPBE": 0.63}, "migration_dipole_eV": {"PBEsol": [-6.7, 3.3, -0.8, -0.5, 0.1, -0.6], "r²SCAN": [-6.8, 4.6, 0.4, -0.1, 0.0, 0.2], "RPBE": [-6.2, 3.9, -0.5, -0.4, 0.0, 0.0]}, "migration_volume_Å3": {"PBEsol": -1.9, "r²SCAN": -0.8, "RPBE": -1.5}, "slopes_of_the_barrier": {"meV_per_%_of_biaxial_strain": {"(0 0 1)": {"PBEsol": 27, "r²SCAN": 25, "RPBE": 20}}, "meV_per_%_of_strain_under_uniaxial_stress": {"[1 0 0]": {"PBEsol": 79, "r²SCAN": 87, "RPBE": 76}, "[1 1 0]": {"PBEsol": -21, "r²SCAN": -34, "RPBE": -29}, "[0 1 0]": {"PBEsol": -35, "r²SCAN": -29, "RPBE": -29}}}, "classical_rates_with_an_assumed_prefactor_of_1e13_per_s": {"at_400_°C": {"log10_of_hops_per_s": {"PBEsol": 8.8, "r²SCAN": 8.6, "RPBE": 8.3}, "factor_at_1_GPa_of_pressure": {"PBEsol": 1.2, "r²SCAN": 1.1, "RPBE": 1.2}, "range_of_the_methods_in_decades": 0.5}}}, "agreement_of_the_methods": "Each of the defect's volumes and slopes has 3 methods. Of the 7 that aren't close to zero, they agree on every sign, and their range is a median 28% of the largest size.", "series_in_PBEsol": {"hydrostatic_pressure": {"volume_change_%": [-1.5, 0.0, 1.5], "pressure_GPa": [1.85, 0.0, -1.74], "lowest_form": {"mean_distance_from_Mg_to_its_11_nearest_Ti_Å": [2.903, 2.921, 2.939], "mean_distance_from_an_empty_site_of_Ti_to_its_neighbours_Å": [2.839, 2.859, 2.88]}, "saddle": {"mean_distance_from_Mg_to_its_11_nearest_Ti_Å": [2.872, 2.89, 2.909], "mean_distance_from_an_empty_site_of_Ti_to_its_neighbours_less_any_that_has_left_its_site_Å": [2.854, 2.872, 2.89]}, "barrier_eV": [0.54, 0.562, 0.582]}, "biaxial_strain_on_(0 0 1)": {"strain_%": [-2.0, -1.0, 0.0, 1.0, 2.0], "stress_GPa": [-4.26, -2.1, 0.0, 2.02, 3.93], "volume_change_per_unit_strain": 1.18, "lowest_form": {"mean_distance_from_Mg_to_its_11_nearest_Ti_Å": [2.892, 2.906, 2.921, 2.935, 2.95], "mean_distance_from_an_empty_site_of_Ti_to_its_neighbours_Å": [2.834, 2.847, 2.859, 2.872, 2.884]}, "saddle": {"mean_distance_from_Mg_to_its_11_nearest_Ti_Å": [2.867, 2.879, 2.89, 2.901, 2.913], "mean_distance_from_an_empty_site_of_Ti_to_its_neighbours_less_any_that_has_left_its_site_Å": [2.851, 2.861, 2.872, 2.881, 2.89]}, "barrier_eV": [0.487, 0.53, 0.562, 0.584, 0.591]}, "uniaxial_stress_along_[1 0 0]_unless_another_is_named": {"strain_%": [-1.0, 0.0, 1.0], "stress_GPa": [-1.24, 0.0, 1.11], "volume_change_per_unit_strain": 0.34, "lowest_form": {"direction": ["[1 0 0]", null, "[1 1 0]"], "mean_distance_from_Mg_to_its_11_nearest_Ti_Å": [2.915, 2.921, 2.922], "mean_distance_from_an_empty_site_of_Ti_to_its_neighbours_Å": [2.856, 2.859, 2.864]}, "saddle": {"direction": ["[1 0 0]", null, "[0 1 0]"], "mean_distance_from_Mg_to_its_11_nearest_Ti_Å": [2.889, 2.89, 2.897], "mean_distance_from_an_empty_site_of_Ti_to_its_neighbours_less_any_that_has_left_its_site_Å": [2.871, 2.872, 2.878]}, "barrier_eV": [0.485, 0.562, 0.549]}}, "run_times": ["PBEsol relaxation and search for lower states of the perfect supercell, in the DFT code (96 atoms): 50 s on 32 vCPUs (AMD EPYC).", "PBEsol relaxation and search for lower states, in the DFT code (95 atoms): 423 s on 32 vCPUs (Intel Xeon).", "PBEsol relaxations and searches for lower states under strain of the perfect supercell, in the DFT code, 5 runs (96 atoms): 106 to 193 s each on 32 vCPUs (AMD EPYC).", "PBEsol relaxations and searches for lower states under strain, in the DFT code, 3 runs (95 atoms): 992 to 1,995 s each on 32 vCPUs (AMD EPYC 9755, Intel Xeon).", "PBEsol saddle search, in the DFT code (95 atoms): 631 s on 32 vCPUs (Intel Xeon).", "PBEsol saddle search and search for lower states, in the DFT code (95 atoms): 662 s on 32 vCPUs (Intel Xeon).", "PBEsol saddle searches and searches for lower states under strain, in the DFT code, 3 runs (95 atoms): 2,612 to 2,806 s each on 32 vCPUs (Intel Xeon).", "r²SCAN relaxation and search for lower states of the perfect supercell, in the DFT code (96 atoms): 77 s on 32 vCPUs (AMD EPYC).", "r²SCAN relaxation and search for lower states, in the DFT code (95 atoms): 3,382 s on 32 vCPUs (AMD EPYC).", "r²SCAN saddle search and search for lower states, in the DFT code (95 atoms): 4,819 s on 32 vCPUs (Intel Xeon).", "RPBE relaxation and search for lower states of the perfect supercell, in the DFT code (96 atoms): 51 s on 32 vCPUs (AMD EPYC).", "RPBE relaxation and search for lower states, in the DFT code (95 atoms): 307 s on 32 vCPUs (AMD EPYC).", "RPBE saddle search and search for lower states, in the DFT code (95 atoms): 1,187 s on 32 vCPUs (Intel Xeon)."]}